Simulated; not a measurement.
{"formula": "Rb3Ca2BiO6", "space_group": "C2/m", "property": "spin–orbit splittings at the band edges", "method": {"name": "r²SCAN with spin–orbit coupling", "program": "dft", "known_error": "In our tests on 11 semiconductors with no atom heavier than tellurium, r²SCAN's split-off energies were typically 5% under the measured ones (in Carrier and Wei, arXiv:cond-mat/0403409), while its gaps are usually too narrow, and its spin splittings have had only one test against measurement (Sakano et al., arXiv:1205.3005)."}, "notes": ["The bands, and so the gap, were made self-consistent with spin–orbit coupling, with no atom moved.", "The crystal has an inversion, which with time reversal keeps every level twofold, so no band's spins are split.", "Coordinates of k are in the reciprocal axes of the conventional cell.", "The remaining notes are on the crystal's structure and ground state.", "The gap in r²SCAN is typically 20 to 30% too narrow, by our tests."], "values": {"r²SCAN_gap_without_the_coupling_eV": 2.23, "r²SCAN_gap_with_the_coupling_eV": 2.26, "valence_top_at": "near k = (0.17, 1, 0.29)", "conduction_bottom_at": "Γ", "valence_spin_splitting_meV": 0, "valence_spin_splitting_coefficient_α_eV_Å": 0, "conduction_spin_splitting_meV": 0, "conduction_spin_splitting_coefficient_α_eV_Å": 0}, "structure": {"cell": {"a": 6.015, "b": 10.414, "c": 6.765, "beta": 107.23}, "sites": [["Rb", "2a", 0, 0, 0], ["Rb", "4g", 0, 0.3283, 0], ["Ca", "4h", 0, 0.1664, 0.5], ["Bi", "2d", 0, 0.5, 0.5], ["O", "4i", 0.2586, 0, 0.6822], ["O", "8j", 0.2116, 0.3486, 0.6793]], "relaxed_in": "r²SCAN", "starting_structure": "a calculated one from the Alexandria database"}, "ground_state": {"method": "r²SCAN", "program": "dft", "energy_above_hull_meV_per_atom": 0, "magnetic_order": "none"}, "notes_on_the_results": {"notes": ["Without the coupling, neither edge is a threefold level that lies clear of the other bands, so no split-off energy is given."]}, "run_times": {"this_property": ["r²SCAN+SOC single point with band energies (12 atoms, 48 k-points, with a search for the band edges over many further k-points): 13 s on 16 vCPUs (Intel Xeon)."]}}